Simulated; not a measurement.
{"formula": "Ag2TeS3", "space_group": "Cc", "property": "surface energy and band edges", "of": {"face": "(0 2 1)", "terminations": ["half a plane of Ag, with S at 0.63 Å beneath it as cut", "half a plane of Ag, with S at 0.74 Å beneath it as cut"]}, "method": {"name": "r²SCAN on a slab", "program": "dft"}, "notes": ["The cut leaves half of one plane on each side, and a face that ends in a whole plane can have very different values.", "The cut breaks 9.5 Ag–S (2.51 to 2.80 Å) bonds per nm², for the two new faces together.", "The slab's two sides differ, so its energy and stress are their means, and any pair of numbers is in the order of the terminations.", "The slab is bare and stoichiometric. A learned potential (PET-OMat) chose its cut.", "The values leave out spin–orbit coupling.", "The remaining notes are on the crystal's structure and ground state.", "r²SCAN puts Cu's and Ag's filled d levels too high, so such a compound's gap is typically 0.6 to 1.1 eV too narrow, and can close."], "caution": "Some of these results are doubtful; see the notes after them.", "values": {"mean_surface_energy_J_per_m2": null, "ionisation_energy_eV": null, "electron_affinity_eV": null}, "structure": {"cell": {"a": 6.832, "b": 11.562, "c": 7.987, "beta": 115.79}, "sites": [["Ag", "4a", 0, 0.0499, 0], ["Ag", "4a", 0.004, 0.2808, 0.455], ["Te", "4a", 0.0149, 0.3954, 0.9857], ["S", "4a", 0.2308, 0.2287, 0.1007], ["S", "4a", 0.2598, 0.4601, 0.6801], ["S", "4a", 0.281, 0.128, 0.6375]], "relaxed_in": "r²SCAN", "starting_structure": "a measured one from the Crystallography Open Database", "slab": {"atoms": 60, "thickness_A": 22.5, "surface_cell": {"a": 6.83, "b": 9.23, "gamma": 90.4}}}, "ground_state": {"method": "r²SCAN", "program": "dft", "energy_above_hull_meV_per_atom": 0, "magnetic_order": "none"}, "notes_on_the_results": {"notes": ["As cut, the slab has an electric field inside, from a polar cut or from charge that passes between its sides, and it wasn't relaxed. Another termination of this face needn't have one. Such a field tilts a slab's levels, and makes its energy depend on its thickness. So its figures are unreliable, and none is given as a value."], "on_the_method": {"known_error": "None applies, since it gives no value."}}, "run_times": {"this_property": ["The learned potential PET-OMat, first guess at the structure, which DFT may not use (12 atoms): 14 s on 4 vCPUs (AMD EPYC).", "The learned potential PET-OMat, screening and relaxations of candidate slabs, 5 runs (at most 128 atoms): from 69 s (1 face) to 4.9 min (14 faces) on 16 vCPUs (AMD EPYC), summing to 13 min.", "r²SCAN relaxation in a fixed cell, 4 runs (9 k-points, cell with vacuum): from 24 s (24 atoms, 7 steps) to 33 s (36 atoms, 7 steps) on 16 vCPUs (AMD EPYC), summing to 2.0 min.", "r²SCAN single point, 9 runs: from 16 s (12 atoms, 54 k-points) to 36 s (24 atoms, 9 k-points, cell with vacuum) on 4 vCPUs (AMD EPYC), summing to 3.6 min.", "r²SCAN single point, 19 runs: from 12 s (24 atoms, 24 k-points) to 8.3 min (120 atoms, 24 k-points, cell with vacuum) on 16 vCPUs (AMD EPYC), summing to 35 min.", "r²SCAN single point with band energies, 2 runs (36 atoms, 9 k-points, bands at 20 k-points, cell with vacuum): 40 to 42 s each on 16 vCPUs (AMD EPYC).", "r²SCAN single point with band energies, 2 runs (12 atoms, bands at 1 k-point): 11 s (3×3×3 k-mesh) and 14 s (36 k-points) on 4 vCPUs (AMD EPYC).", "HSE06 single point with band energies (12 atoms, 36 k-points, bands at 3 k-points): 38 s on 16 vCPUs (AMD EPYC).", "HSE06 single point, 2 runs (24 atoms, 4 k-points, cell with vacuum): 29 to 32 s each on 16 vCPUs (AMD EPYC).", "Together these used 14 vCPU-hours.", "These runs were for 10 cuts of its faces together."]}}